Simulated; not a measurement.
{"formula": "La4SbP2O", "space_group": "Cmcm", "property": "relaxed structure and formation energy", "method": {"name": "r²SCAN+rVV10", "program": "dft"}, "notes": ["A learned potential took the relaxation's first steps, and DFT finished it. No distortion of lower symmetry was looked for, except any that an order of spins or orbitals brings, so the crystal may be unstable against one.", "The values with spin–orbit coupling rest on a further run, with no atom moved. All the others leave it out.", "The hull is built from a list of measured and predicted phases of these elements, in the same method. Most of those were relaxed by a learned potential and then loosely by DFT, which in a few left the potential's cell as it was.", "The states at the Fermi level are averaged over about 0.1 eV.", "A label such as La1 counts that element's sites, in the structure's order.", "Our list of phases has no other structure of this formula, so none was compared."], "structure": {"cell": {"a": 4.281, "b": 14.099, "c": 14.713}, "sites": [["La", "4a", 0, 0, 0], ["La", "4c", 0, 0.4247, 0.25], ["La", "8f", 0, 0.2639, 0.6223], ["Sb", "4c", 0, 0.1053, 0.25], ["P", "8f", 0, 0.366, 0.0561], ["O", "4c", 0, 0.8377, 0.25]], "relaxed_in": "r²SCAN+rVV10", "before_relaxation": {"source": "a calculated one from the Alexandria database", "space_group": "Cmcm", "cell": {"a": 4.283, "b": 14.154, "c": 14.766}, "sites": [["La", "4a", 0, 0, 0], ["La", "4c", 0, 0.4244, 0.25], ["La", "8f", 0, 0.2633, 0.6218], ["Sb", "4c", 0, 0.1054, 0.25], ["P", "8f", 0, 0.3664, 0.056], ["O", "4c", 0, 0.837, 0.25]]}}, "values": {"formation_energy_eV_per_atom": -2.078, "energy_above_hull_meV_per_atom": 24, "cohesive_energy_eV_per_atom": 5.79, "band_gap_eV": 0.0, "states_at_fermi_level_per_eV_per_atom": 0.42, "unenhanced_sommerfeld_coefficient_mJ_per_K2_per_mol_of_atoms": 1.0, "density_g_per_cm3": 5.65, "volume_Å3_per_atom": 27.75, "magnetic_order": "none", "formation_energy_with_spin_orbit_eV_per_atom": -2.08, "band_gap_with_spin_orbit_eV": 0.0, "states_at_fermi_level_with_spin_orbit_per_eV_per_atom": 0.42, "dimensions_of_bonding": 3, "is_polar": false, "nearest_neighbours_Å": {"La–O": 2.36, "La–P": 2.97, "La–Sb": 3.33}, "neighbours": {"La1": "4 P at 2.97 Å and 2 Sb at 3.97 Å [LaP₄ square]", "La2": "2 O at 2.47 Å (120° apart), 2 P at 2.97 Å, 2 Sb at 3.33 Å and 4 La at 3.90 Å", "La3": "1 O at 2.36 Å, 3 P (2 at 2.98 and 1 at 2.99 Å), 2 Sb at 3.39 Å and 3 La (1 at 3.76 and 2 at 3.90 Å)", "Sb": "8 La (2 at 3.33, 4 at 3.39 and 2 at 3.97 Å) [1 more La at 4.50 Å]", "P": "6 La (3 at 2.97, 2 at 2.98 and 1 at 2.99 Å)", "O": "4 La (2 at 2.36 and 2 at 2.47 Å)"}, "lowest_mixture_of_other_formulas": [{"formula": "La7SbP5", "space_group": "Cmcm", "share_of_atoms": 0.375, "formation_energy_eV_per_atom": -1.671, "structure_is_by_analogy": true}, {"formula": "La9Sb5O5", "space_group": "P4/n", "share_of_atoms": 0.365, "formation_energy_eV_per_atom": -2.494, "structure_is_from": "the Materials Project"}, {"formula": "LaP", "space_group": "Fm-3m", "share_of_atoms": 0.211, "formation_energy_eV_per_atom": -1.819, "structure_is_from": "the Materials Project"}, {"formula": "La2O3", "space_group": "P-3m1", "share_of_atoms": 0.048, "formation_energy_eV_per_atom": -3.738, "structure_is_from": "the Materials Project"}], "energy_above_that_mixture_meV_per_atom": 24}, "notes_on_the_results": {"notes": ["Through its 4 P, La1 shares edges with 4 La, and corners with 12 La (La–P–La 94 to 177°). Through its 2 P and 2 O, La2 shares edges with 4 La, and corners with 8 La (La–O/P–La 95 to 167°). Through its 3 P and 1 O, La3 shares edges with 5 La, and corners with 8 La (La–O/P–La 92 to 177°). That count leaves out Sb.", "The formation energy is relative to double hcp La, rhombohedral Sb, black P (measured enthalpies usually start from red P or else from white P, which lies higher) and O₂ molecules.", "No lower state came from starting with parallel spins."], "on_the_method": {"known_error": "On compounds with a large volume per atom in our tests, it missed measured formation enthalpies by 0.06 eV per atom and volumes by 1.7% on average. Its competing phases and elements may have used any of our builds. Put on one zero, their energies agreed within 0.13 meV per atom in nine of ten, but about one magnetic run in fifty ended in another state."}}, "run_times": {"relaxation_and_ground_state": ["The learned potential PET-MAD, first guess at the structure, which DFT may not use (16 atoms): 11 s on 4 vCPUs (AMD EPYC).", "r²SCAN+rVV10 single point, 2 runs (16 atoms): 20 s (80 k-points, light settings) and 35 s (24 k-points, spin-polarised) on 4 vCPUs (AMD EPYC).", "r²SCAN+rVV10 single point, 3 runs (16 atoms): from 13 s (80 k-points, spin-polarised, light settings) to 17 s (192 k-points) on 16 vCPUs (AMD EPYC), summing to 45 s.", "r²SCAN+rVV10 relaxation (16 atoms, 96 k-points, 6 steps): 27 s on 16 vCPUs (AMD EPYC).", "r²SCAN+rVV10 single point with band energies (16 atoms, 96 k-points, bands at 118 k-points): 32 s on 16 vCPUs (AMD EPYC).", "r²SCAN+rVV10 single point with density of states (16 atoms, 40 k-points, 320-point k-mesh for the density of states): 16 s on 16 vCPUs (AMD EPYC).", "r²SCAN+rVV10+SOC single point with density of states (16 atoms, 40 k-points, 320-point k-mesh for the density of states): 77 s on 16 vCPUs (AMD EPYC).", "Together these used 57 vCPU-minutes."]}}